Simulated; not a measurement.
{"formula": "Pd3Si", "space_group": "Pnma", "property": "barrier to an atom's migration", "of": {"atom": "Pd", "mechanism": "interstitial", "path": "the easiest"}, "method": {"name": "a search for hops in the learned potential PET-MAD, which gave no path to be calculated in r²SCAN", "program": "UPET 0.3.1 and ASE 3.30", "known_error": "For self-interstitials in our tests, plain r²SCAN was within 0.06 eV of the measured barrier in four pure metals, and 0.8 eV above it in platinum."}, "notes": ["The search ran in the learned potential PET-MAD, in a supercell of 64 atoms that repeats every 10.6 Å, with the crystal's lattice held. The interstitial and its saddles were then relaxed again in a cell of 256 atoms (15.7 Å), whose energies are given.", "Within one search, any second potential only recalculates the energies, with no atom moved, and its figures aren't given here."], "caution": "The crystal's structure or ground state is in some doubt; see the notes after the results.", "structure": {"cell": {"a": 5.829, "b": 7.549, "c": 5.276}, "sites": [["Pd", "4c", 0.0055, 0.25, 0.0973], ["Pd", "8d", 0.1777, 0.0525, 0.6759], ["Si", "4c", 0.393, 0.25, 0.9692]], "relaxed_in": "r²SCAN", "starting_structure": "a calculated one from the Materials Project"}, "values": {"barrier_eV": null}, "ground_state": {"method": "r²SCAN", "program": "dft", "energy_above_hull_meV_per_atom": 0, "magnetic_order": "none"}, "notes_on_the_results": {"notes": ["No barrier is given, since in the learned potential PET-MAD the extra Pd takes a site of Si and pushes that atom out, which would then move on in its place.", "The interstitial can rest in several forms. Form A is at (0.14, 0.75, 0.45), with 1 Si at 2.22 Å and 9 Pd at 2.53 to 2.89 Å (1 atom of Si has moved 2.0 Å). Form B, which is 0.11 eV higher, is a pair of Pd atoms 2.48 Å apart that share one Pd1 site. Form C, which is 0.28 eV higher, is a pair of Pd atoms 2.47 Å apart that share one Pd2 site. Form D, which is 0.32 eV higher, is at (0.00, 0.00, 0.00), with 6 Pd at 2.50 to 2.57 Å and 4 Si at 2.74 to 3.08 Å.", "Energies are counted from the interstitial's lowest form. The interstitial's lowest hops are one from form B to form B, in which 3 atoms move together, by 1.43, 1.38 and 1.15 Å, with its saddle at 0.14 eV; one from form B to form C, in which 3 atoms move together, by 1.34, 1.15 and 0.97 Å, at 0.28 eV; one from form C to form D, in which 2 atoms move together, by 1.53 and 1.13 Å, at 0.32 eV; one from form C to form C, in which 3 atoms move together, by 1.53, 1.44 and 0.97 Å, at 0.35 eV; one from form A to form B, in which 2 atoms move together, by 2.07 and 1.15 Å, at 0.73 eV. Of 22 candidate hops, 5 were followed to a saddle.", "As the potential relaxes them, without DFT, the hops that it followed to a saddle cross the crystal along a at 0.14 eV, which fails a check and may be far off. That figure doesn't count as a value. Every barrier, place, length and energy here, but the perfect crystal's, comes from structures that the learned potential relaxed and DFT didn't.", "The remaining notes are on the crystal's structure and ground state.", "Learned potentials relaxed some other structures of this formula and put them higher, and DFT didn't calculate them, so one may still be lower."]}, "run_times": {"this_property": ["The learned potential PET-MAD, relaxations and nudged elastic bands for an interstitial's hops, then single points of the smaller cell in PET-OMat (65 atoms, at least 5 paths, minima and saddles relaxed again with 257 atoms): 16 min on 16 vCPUs (AMD EPYC)."]}}